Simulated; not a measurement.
{"formula": "CoGeS", "space_group": "P2_1/c", "property": "relaxed structure and formation energy", "method": {"name": "r²SCAN", "program": "dft", "known_error": "On compounds other than oxides and halides in our tests, it missed measured formation enthalpies by 0.06 eV per atom and volumes by 1.6% on average. Its competing phases and elements may have used any of our builds. Put on one zero, their energies agreed within 0.13 meV per atom in nine of ten, but about one magnetic run in fifty ended in another state."}, "notes": ["A learned potential took the relaxation's first steps, and DFT finished it. No distortion of lower symmetry was looked for, except any that an order of spins or orbitals brings, so the crystal may be unstable against one.", "The hull is built from a list of measured and predicted phases of these elements, in the same method. Most of those were relaxed by a learned potential and then loosely by DFT, which in a few left the potential's cell as it was.", "In our tests the cohesive energies of 22 transition metals missed by 0.4 eV per atom on average, and a compound carries its elements' errors in proportion."], "caution": "Some of these results are doubtful; see the notes after them.", "values": {"formation_energy_eV_per_atom": -0.357, "energy_above_hull_meV_per_atom": 22, "cohesive_energy_eV_per_atom": 4.21, "band_gap_eV": 0.22, "gap_is_direct": false, "least_direct_gap_eV": 0.59, "density_g_per_cm3": 6.34, "volume_Å3_per_atom": 14.29, "magnetic_order": "none", "dimensions_of_bonding": 3, "is_polar": false, "nearest_neighbours_Å": {"Co–S": 2.18, "Co–Ge": 2.39}, "neighbours": {"Co": "3 S (2 at 2.18 and 1 at 2.21 Å), 3 Ge (1 at 2.39 and 2 at 2.41 Å) and 1 Co at 2.60 Å", "Ge": "3 Co (1 at 2.39 and 2 at 2.41 Å), 3 S (1 at 2.40, 1 at 3.01 and 1 at 3.06 Å) and 1 Ge at 2.98 Å [4 more S at 3.28 to 3.35 Å]", "S": "3 Co (2 at 2.18 and 1 at 2.21 Å) and 3 Ge (1 at 2.40, 1 at 3.01 and 1 at 3.06 Å)"}, "lowest_mixture_of_other_formulas": [{"formula": "Co2Ge3S3", "space_group": "R-3", "share_of_atoms": 0.667, "formation_energy_eV_per_atom": -0.415, "structure_is_from": "the Materials Project"}, {"formula": "CoGe", "space_group": "Pnma", "share_of_atoms": 0.167, "formation_energy_eV_per_atom": -0.104, "structure_is_by_analogy": true}, {"formula": "CoS", "space_group": "F-43m", "share_of_atoms": 0.167, "formation_energy_eV_per_atom": -0.51, "structure_is_from": "our own calculations"}], "energy_above_that_mixture_meV_per_atom": 22}, "structure": {"cell": {"a": 5.699, "b": 5.673, "c": 5.723, "beta": 112.07}, "sites": [["Co", "4e", 0.2082, 0.0106, 0.1983], ["Ge", "4e", 0.3555, 0.6344, 0.1257], ["S", "4e", 0.1534, 0.1296, 0.8191]], "relaxed_in": "r²SCAN", "before_relaxation": {"source": "a calculated one from the Alexandria database", "space_group": "P2_1/c", "cell": {"a": 5.751, "b": 5.706, "c": 5.776, "beta": 112.43}, "sites": [["Co", "4e", 0.207, 0.0115, 0.1983], ["Ge", "4e", 0.3552, 0.6359, 0.1263], ["S", "4e", 0.154, 0.1309, 0.8204]]}}, "notes_on_the_results": {"notes": ["With a gap as narrow as this crystal's, r²SCAN can put the wrong valley lowest, as it does in Ge.", "Through its 3 S, Co shares an edge with 1 Co, and corners with 4 Co (Co–S–Co 124 to 128°) and 9 Ge. Through its 3 S, Ge shares an edge with 1 Ge, and corners with 9 Co and 4 Ge (Ge–S–Ge 75 to 130°).", "The formation energy is relative to ferromagnetic fcc Co (lower in r²SCAN than its usual form), diamond Ge and orthorhombic S₈.", "Learned potentials relaxed some other structures of this formula and put them higher, and DFT didn't calculate them, so one may still be lower. The nearest is in space group Pbca, and is estimated to lie about 40 meV per atom higher.", "The relaxed crystal is itself among the listed phases, one from Alexandria.", "No lower state came from starting with parallel or opposed spins.", "The band gap is indirect, from the zone-boundary point k = (0.5, 0.5, −0.5) to a point near k = (0.08, 0, 0.06). The least direct gap lies at the zone-boundary point k = (0.5, 0, 0). Here k is in the reciprocal axes of the conventional cell.", "In r²SCAN, a gap as narrow as this crystal's is often half the real one, or less."]}, "run_times": {"relaxation_and_ground_state": ["The learned potential PET-OMat, first guess at the structure, which DFT may not use (12 atoms): 10 s on 4 vCPUs (AMD EPYC).", "r²SCAN single point, 5 runs (12 atoms): from 7 s (72 k-points, light settings) to 22 s (252 k-points) on 4 vCPUs (AMD EPYC), summing to 81 s.", "r²SCAN single point, 5 runs (spin-polarised, light settings): from 12 s to 23 s (both of those: 12 atoms, 180 k-points) on 16 vCPUs (AMD EPYC), summing to 89 s.", "r²SCAN relaxation (12 atoms, 5×5×5 k-mesh, 7 steps): 10 s on 16 vCPUs (AMD EPYC).", "r²SCAN single point with band energies (12 atoms, 150 k-points, bands at 236 k-points): 14 s on 16 vCPUs (AMD EPYC).", "r²SCAN single point with band energies (12 atoms, 150 k-points, bands at 45 k-points): 15 s on 4 vCPUs (AMD EPYC).", "Together these used 37 vCPU-minutes."]}}